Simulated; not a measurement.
{"formula": "KAgCdSe2", "space_group": "Cmme", "property": "Bader charges", "method": {"name": "r²SCAN+rVV10, with Bader's analysis of the density", "program": "our DFT code", "known_error": "In our tests on over 100 crystals, our DFT code's and VASP's mean charges of an element differed by 0.01 e in the median, and by about 0.3 e at most, in perchlorates, where our DFT code's match a calculation with all the electrons."}, "notes": ["A Bader charge is not an oxidation state: in a salt it's usually smaller, and in an alloy it also counts how the atoms share the space.", "Our own script averages the atoms' charges, and gives any maximum of the density on a bond between two like atoms of a non-metal or metalloid to those atoms.", "The remaining notes are on the crystal's structure and ground state.", "r²SCAN+rVV10 puts Cu's and Ag's filled d levels too high, so such a compound's gap is typically 0.6 to 1.1 eV too narrow, and can close."], "values": {"mean_charges_e": {"K": 0.84, "Ag": 0.16, "Cd": 0.74, "Se": -0.87}, "mean_basin_volumes_Å3": {"K": 23.1, "Ag": 24.1, "Cd": 19.3, "Se": 35.2}}, "structure": {"cell": {"a": 6.271, "b": 14.329, "c": 6.095}, "sites": [["K", "4g", 0, 0.25, 0.2385], ["Ag", "4c", 0, 0, 0], ["Cd", "4b", 0.25, 0, 0.5], ["Se", "8m", 0, 0.1235, 0.7173]], "relaxed_in": "r²SCAN+rVV10", "starting_structure": "a calculated one, made by putting other elements into a structure from the Materials Project or the Crystallography Open Database and relaxing it with the learned potential PET-OMat"}, "ground_state": {"method": "r²SCAN+rVV10", "program": "our DFT code", "energy_above_hull_meV_per_atom": 41, "magnetic_order": "none"}, "run_times": {"this_property": ["Our DFT code, r²SCAN+rVV10 single point with Bader charges (10 atoms, 144 k-points): 55 s on 4 vCPUs (Intel Xeon)."]}}